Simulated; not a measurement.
{"formula": "In3S4", "space_group": "Fd-3m", "property": "electric field gradients and quadrupole couplings", "method": {"name": "r²SCAN", "program": "dft", "known_error": "In our tests on 74 crystals, 83 quadrupole couplings of various elements lay typically 10% from the measured ones, and within 25% four times in five, though small ones can be far off."}, "notes": ["The gradients are for atoms at rest. Vzz is the tensor's principal value of largest size. A coupling is the size of eQVzz/h, for the isotope's tabulated quadrupole moment Q (Stone, IAEA, INDC(NDS)-0833, 2021). A site's number counts its element's sites in the structure's order.", "Spin–orbit coupling is left out, which can move the gradients at and beside In. In our tests it moved some heavy elements' by next to nothing, and Bi's in Bi₂Se₃ by over half.", "The remaining notes are on the crystal's structure and ground state.", "A real form can lie above another if it is made at high pressure or temperature. DFT can also misrank two forms, as r²SCAN puts rutile above anatase, and hcp Co above bcc."], "caution": "Some of these results are doubtful; see the notes after them.", "structure": {"origin_choice": 2, "cell": {"a": 11.048}, "sites": [["In", "8a", 0.125, 0.125, 0.125], ["In", "16d", 0.5, 0.5, 0.5], ["S", "32e", 0.2584, 0.2584, 0.2584]], "relaxed_in": "r²SCAN", "starting_structure": "a calculated one from the Materials Project"}, "values": {"sites": {"In1": {"Vzz_1e21_V_per_m2": 0.0}, "In2": {"Vzz_1e21_V_per_m2": -2.0, "asymmetry": 0.0, "Vzz_axis": "along ⟨111⟩", "isotope": "115In", "quadrupole_coupling_size_MHz": 37.4, "highest_NQR_line_MHz": 6.23}, "S": {"Vzz_1e21_V_per_m2": 6.43, "asymmetry": 0.0, "isotope": "33S", "quadrupole_coupling_size_MHz": 10.8, "highest_NQR_line_MHz": 5.39}}}, "ground_state": {"method": "r²SCAN", "program": "dft", "energy_above_hull_meV_per_atom": 74, "magnetic_order": "none"}, "notes_on_the_results": {"notes": ["By Löwdin's projections, In2's p orbital along the axis of Vzz holds 0.50 electrons, and the two across it 0.49 each on average. These counts move charge from anions to cations, so they compare only between sites with like neighbours, and to about 0.03 electron. So small an imbalance says little about the gradient.", "At S, a coarser mesh of k-points may change the gradient by up to a quarter, or by 0.04 × 10²¹ V/m² where it is small.", "The remaining notes are on the crystal's structure and ground state.", "Another structure of this formula, one from Alexandria in space group R-3m, lies 17 meV per atom below the crystal."]}, "run_times": {"this_property": ["r²SCAN single point with electric field gradients, 2 runs (14 atoms): 8 s (7×7×7 k-mesh) and 11 s (8×8×8 k-mesh) on 4 vCPUs (AMD EPYC).", "r²SCAN single point (14 atoms, 7×7×7 k-mesh): 12 s on 4 vCPUs (AMD EPYC).", "Together these used 2.1 vCPU-minutes."]}}